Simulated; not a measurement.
{"material": "amorphous SiO₂/largely crystalline HfO₂ with an oxide layer of 75% Ba and 25% Ga", "family": "dipole layers between amorphous silica and largely crystalline hafnia", "design": {"dopant": "Ba", "codopant": "Ga", "share": 25}, "added_cations_1e14_per_cm2": {"Ba": 5.44, "Ga": 1.81}, "method": "Learned potentials made this structure. NEP89 quenched the two films, and PET-MAD relaxed them, and then, with every mass set to 25 u, melted the middle of the stack at 5000 K, held it at 3200 K for 4.5 ps, cooled it to 1400 K in 9 ps and then to 100 K, and relaxed it. r²SCAN at 500 eV (PAW, Γ point, dipole correction) then relaxed it for up to 12 steps, towards 0.12 eV/Å. Atoms tagged 0 stayed where the potentials put them, and those tagged 2 moved as one body. The undoped stacks' and crystalline oxides' values were calculated beforehand in the DFT code, with the same PAW files. A threshold shift is the vacuum step of a blank, which is the same stack with a layer of HfO₂, less this stack's.", "check_against_measurements": "This method missed its check: for six elements, differences between mean shifts were 0.32 V off, where 0.25 was allowed and predicting no change gives 0.44. That supports a large change's direction, and not its size. The other quantities are unchecked. No measured shift was compared for Ba. No measured shift was compared for Ga.", "limits": "There is no silicon channel, gate metal or fixed charge, and the layer was put at the interface by hand. The potentials have no explicit long-range electrostatics. PET-MAD's energies favour large dipoles more than r²SCAN's do, so it probably exaggerates differences between layers. The slab's free faces can set its gap. The melt's height is fixed by an assumed volume for each oxide, which the added thickness mostly repeats.", "note": "This is one small glass. Its step scatters from glass to glass by 0.6 to 1.2 V, depending on the layer, so only the mean of many is a prediction. A state's shares are as the DFT code divides it among the atoms, and another division would give other shares.", "zero_of_the_shifts": "The blank only adds HfO₂ to HfO₂, which should shift nothing, yet its vacuum step lies 0.26 ± 0.05 V from that of the stack with no layer, for an unknown cause. So the zero of these shifts is unsure by about that much, and those from the blank were mostly more negative than the measured ones.", "threshold_shift_of_all_cells_V": {"mean": -0.986, "standard_error": 0.088, "cells": 128, "mean_from_the_stack_with_no_layer": -0.721}, "r2SCAN": {"vacuum_step_hafnia_less_silica_eV": -0.252, "slab_gap_eV": 4.294, "highest_filled_state_shares": {"Si": 0.0, "O": 0.94, "Hf": 0.03, "Ba": 0.02, "Ga": 0.01}, "lowest_empty_state_shares": {"Si": 0.15, "O": 0.69, "Hf": 0.02, "Ba": 0.12, "Ga": 0.02}, "threshold_shift_V": -1.222, "largest_force_left_eV_per_angstrom": 0.236, "dopants": {"Ba": {"effective_coordination_number": 5.57, "oxygen_bond_angstrom": 2.751, "share_of_its_oxygens_on_Si": 0.63, "share_of_its_oxygens_on_Hf": 0.41}, "Ga": {"effective_coordination_number": 3.85, "oxygen_bond_angstrom": 1.847, "share_of_its_oxygens_on_Si": 0.38, "share_of_its_oxygens_on_Hf": 0.5}}, "Si_O_Si_bridges": 43, "oxygens_on_one_Si": 11, "O_O_bonds": 0}, "structure_from_the_learned_potentials": {"cell_angstrom": [10.5, 10.5, 29.0], "elements": "Si Si O O O O O Si O O Si O O O Si O O O Si O O Si Si O O O O Si O O O O Si O Si O Si O Si O O O O O Si O Si Si Si O O Si Si O O O O O O Si O O O O O Si O Si Si O Si O O O O Hf O Hf Hf Hf O O O O O O Hf Hf Hf O O O Hf Hf Hf O O O O O Hf O O O O Hf Hf O O Hf O Hf O O O Hf Hf O O O Hf Hf O O Hf O Hf Hf O Hf O Hf O O O O O O O O O O O O Ba O O O O O Ba Ba O Ga Ba Ba O O Ga Ba O", "tags": "00011101010000001100100100011011000111101101111110000000010110110001011022212212211211211212211211212222111122221212121212111122212211111111222211111111111111111", "positions_angstrom": [[7.484, 8.54, 5.978], [7.099, 0.85, 5.967], [1.597, 6.34, 5.636], [3.017, 10.264, 12.059], [5.751, 10.493, 11.977], [9.318, 3.24, 13.728], [4.735, 9.194, 8.645], [10.306, 7.049, 11.636], [6.748, 2.186, 5.1], [9.728, 2.512, 11.231], [2.865, 2.581, 6.103], [6.34, 3.605, 7.211], [8.898, 7.745, 6.025], [1.711, 3.65, 5.666], [1.023, 4.974, 6.278], [5.766, 0.5, 6.867], [4.186, 9.564, 14.04], [5.415, 4.604, 11.931], [5.43, 6.338, 5.742], [4.28, 2.982, 5.463], [6.155, 2.314, 10.42], [6.027, 9.98, 8.117], [9.657, 0.68, 7.797], [6.042, 8.134, 15.045], [5.428, 6.012, 7.357], [2.886, 7.628, 7.593], [1.308, 4.886, 7.88], [4.484, 9.552, 12.462], [0.824, 6.313, 10.421], [9.919, 5.189, 6.086], [6.615, 0.07, 9.5], [1.82, 4.722, 18.069], [6.574, 5.019, 7.994], [10.076, 2.051, 8.591], [5.82, 3.424, 5.67], [1.477, 3.193, 9.96], [6.822, 0.911, 11.059], [0.633, 0.108, 10.905], [9.691, 9.948, 10.474], [6.456, 7.503, 5.312], [2.958, 1.128, 9.906], [9.801, 4.516, 9.422], [7.07, 8.876, 7.526], [0.868, 7.408, 12.767], [5.507, 3.788, 10.566], [6.377, 4.858, 9.574], [5.818, 4.174, 16.693], [2.23, 10.407, 10.671], [9.039, 2.012, 12.659], [3.097, 2.569, 7.703], [2.08, 8.963, 5.507], [1.762, 10.338, 6.337], [2.645, 7.499, 5.988], [8.332, 1.097, 6.987], [2.472, 10.2, 7.781], [7.482, 9.965, 5.167], [10.321, 6.966, 8.036], [2.457, 8.942, 9.958], [4.007, 6.961, 5.299], [0.366, 5.693, 8.987], [9.691, 8.39, 10.85], [2.395, 1.121, 5.582], [9.523, 9.995, 8.866], [3.992, 3.646, 9.926], [0.201, 0.15, 6.667], [9.241, 6.435, 6.915], [7.943, 5.784, 7.607], [10.356, 3.034, 9.846], [3.154, 8.936, 8.515], [8.923, 6.298, 11.956], [2.875, 2.642, 9.317], [5.884, 4.93, 5.014], [5.71, 4.171, 21.969], [5.713, 7.671, 21.963], [8.238, 0.678, 22.164], [8.163, 9.605, 18.695], [8.235, 7.676, 22.16], [4.454, 0.671, 23.547], [3.061, 9.578, 18.262], [9.704, 4.174, 23.559], [2.984, 7.668, 22.154], [4.487, 4.383, 17.626], [1.8, 5.907, 20.445], [0.463, 0.684, 21.965], [4.343, 2.501, 19.918], [6.174, 5.505, 15.884], [4.455, 4.169, 23.552], [8.326, 5.625, 18.763], [0.815, 7.652, 19.88], [5.744, 2.423, 23.926], [6.84, 4.081, 18.079], [0.46, 4.171, 21.976], [9.704, 7.674, 23.547], [5.41, 4.118, 19.843], [6.894, 7.403, 16.662], [3.304, 2.417, 23.981], [1.791, 9.462, 20.355], [9.95, 9.052, 19.385], [0.496, 9.426, 23.91], [9.977, 6.166, 19.628], [1.872, 9.422, 22.442], [0.462, 7.67, 21.965], [2.988, 0.674, 22.156], [3.305, 9.419, 23.968], [8.47, 6.163, 16.903], [0.556, 0.555, 19.813], [0.74, 4.346, 19.703], [5.765, 2.84, 15.851], [8.554, 5.929, 23.98], [9.707, 0.675, 23.55], [5.715, 0.681, 21.967], [1.868, 2.421, 22.455], [9.233, 0.941, 19.159], [5.743, 9.422, 23.914], [3.347, 6.569, 15.703], [7.12, 5.924, 22.452], [8.098, 2.335, 18.303], [8.235, 4.174, 22.172], [6.908, 2.489, 20.213], [3.305, 5.924, 23.978], [5.58, 7.629, 19.804], [7.122, 9.426, 22.451], [3.072, 9.301, 16.316], [4.439, 9.289, 19.841], [5.427, 0.759, 19.743], [1.322, 2.437, 20.189], [4.453, 7.669, 23.542], [1.868, 5.918, 22.454], [8.557, 9.425, 23.978], [3.308, 6.11, 17.671], [0.494, 5.926, 23.926], [7.12, 2.425, 22.457], [8.693, 2.086, 16.426], [5.017, 7.583, 17.694], [4.312, 0.604, 18.075], [1.156, 1.711, 15.347], [6.918, 9.54, 20.315], [4.41, 5.96, 19.648], [7.374, 7.599, 18.754], [1.539, 0.366, 18.142], [8.556, 2.424, 23.986], [5.744, 5.923, 23.919], [0.496, 2.421, 23.929], [2.984, 4.17, 22.169], [1.34, 9.864, 14.378], [7.96, 9.159, 16.757], [2.141, 7.642, 18.37], [9.403, 3.81, 18.915], [4.706, 8.073, 11.859], [9.592, 0.79, 13.6], [6.988, 7.631, 10.661], [2.816, 2.402, 17.063], [7.425, 1.88, 12.43], [9.96, 2.091, 15.103], [7.405, 4.864, 13.66], [3.094, 6.145, 12.344], [6.854, 0.71, 18.222], [8.376, 0.104, 11.141], [4.234, 8.201, 15.425], [6.625, 0.457, 15.26], [6.923, 5.717, 20.314]]}, "structure_after_r2SCAN": {"cell_angstrom": [10.5, 10.5, 29.0], "elements": "Si Si O O O O O Si O O Si O O O Si O O O Si O O Si Si O O O O Si O O O O Si O Si O Si O Si O O O O O Si O Si Si Si O O Si Si O O O O O O Si O O O O O Si O Si Si O Si O O O O Hf O Hf Hf Hf O O O O O O Hf Hf Hf O O O Hf Hf Hf O O O O O Hf O O O O Hf Hf O O Hf O Hf O O O Hf Hf O O O Hf Hf O O Hf O Hf Hf O Hf O Hf O O O O O O O O O O O O Ba O O O O O Ba Ba O Ga Ba Ba O O Ga Ba O", "tags": "00011101010000001100100100011011000111101101111110000000010110110001011022212212211211211212211211212222111122221212121212111122212211111111222211111111111111111", "positions_angstrom": [[7.484, 8.54, 5.978], [7.099, 0.85, 5.967], [1.597, 6.34, 5.636], [3.233, 10.194, 12.036], [5.905, 10.452, 12.05], [9.702, 3.277, 13.586], [4.735, 9.194, 8.645], [10.578, 7.07, 11.62], [6.748, 2.186, 5.1], [9.805, 2.467, 11.143], [2.865, 2.581, 6.103], [6.34, 3.605, 7.211], [8.898, 7.745, 6.025], [1.711, 3.65, 5.666], [1.023, 4.974, 6.278], [5.766, 0.5, 6.867], [4.294, 8.673, 13.608], [5.506, 4.525, 11.95], [5.43, 6.338, 5.742], [4.28, 2.982, 5.463], [6.326, 2.286, 10.504], [6.027, 9.98, 8.117], [9.657, 0.68, 7.797], [6.821, 8.488, 14.872], [5.428, 6.012, 7.357], [2.886, 7.628, 7.593], [1.308, 4.886, 7.88], [4.694, 9.343, 12.186], [1.0, 6.329, 10.365], [9.919, 5.189, 6.086], [6.664, 0.05, 9.496], [2.813, 4.842, 17.826], [6.574, 5.019, 7.994], [10.076, 2.051, 8.591], [5.82, 3.424, 5.67], [1.555, 3.17, 9.915], [6.964, 0.857, 11.108], [0.766, 0.179, 10.91], [9.851, 9.96, 10.486], [6.456, 7.503, 5.312], [3.081, 1.109, 9.92], [9.865, 4.54, 9.446], [7.07, 8.876, 7.526], [1.147, 7.419, 12.743], [5.606, 3.732, 10.578], [6.45, 4.815, 9.572], [6.767, 4.422, 16.534], [2.351, 10.4, 10.705], [9.298, 1.998, 12.627], [3.097, 2.569, 7.703], [2.08, 8.963, 5.507], [1.762, 10.338, 6.337], [2.645, 7.499, 5.988], [8.332, 1.097, 6.987], [2.472, 10.2, 7.781], [7.482, 9.965, 5.167], [10.321, 6.966, 8.036], [2.466, 8.947, 9.957], [4.007, 6.961, 5.299], [0.424, 5.715, 8.993], [9.967, 8.414, 10.845], [2.395, 1.121, 5.582], [9.598, 10.0, 8.88], [4.125, 3.569, 9.887], [0.201, 0.15, 6.667], [9.241, 6.435, 6.915], [7.943, 5.784, 7.607], [10.438, 3.047, 9.801], [3.154, 8.936, 8.515], [9.195, 6.302, 11.892], [2.96, 2.611, 9.32], [5.884, 4.93, 5.014], [6.857, 4.403, 21.721], [6.86, 7.904, 21.714], [9.385, 0.91, 21.915], [9.235, 9.839, 18.431], [9.382, 7.908, 21.912], [5.601, 0.903, 23.298], [4.167, 9.835, 18.026], [10.851, 4.406, 23.31], [4.131, 7.9, 21.905], [5.48, 4.538, 17.531], [2.897, 6.134, 20.152], [1.61, 0.916, 21.717], [5.452, 2.733, 19.823], [7.065, 5.788, 15.75], [5.602, 4.401, 23.304], [9.389, 5.876, 18.455], [1.875, 7.894, 19.637], [6.891, 2.655, 23.678], [7.872, 4.301, 17.827], [1.606, 4.404, 21.727], [10.851, 7.907, 23.299], [6.5, 4.346, 19.642], [7.854, 7.678, 16.389], [4.451, 2.649, 23.733], [2.896, 9.7, 20.093], [11.035, 9.285, 19.096], [1.642, 9.658, 23.661], [11.047, 6.411, 19.328], [3.019, 9.654, 22.194], [1.609, 7.902, 21.716], [4.135, 0.906, 21.908], [4.452, 9.651, 23.719], [9.456, 6.433, 16.603], [1.644, 0.777, 19.557], [1.765, 4.558, 19.486], [6.612, 3.177, 15.566], [9.701, 6.162, 23.732], [10.854, 0.907, 23.301], [6.862, 0.914, 21.719], [3.015, 2.654, 22.207], [10.318, 1.157, 18.907], [6.89, 9.654, 23.666], [4.231, 6.63, 15.695], [8.267, 6.156, 22.203], [9.148, 2.566, 18.143], [9.382, 4.407, 21.924], [8.016, 2.727, 19.986], [4.452, 6.156, 23.729], [6.68, 7.878, 19.574], [8.27, 9.658, 22.202], [4.19, 9.671, 16.043], [5.545, 9.559, 19.61], [6.486, 1.0, 19.543], [2.384, 2.657, 19.926], [5.6, 7.901, 23.293], [3.014, 6.151, 22.206], [9.704, 9.657, 23.73], [4.269, 6.263, 17.666], [1.641, 6.158, 23.678], [8.267, 2.657, 22.209], [9.57, 2.245, 16.254], [6.006, 7.845, 17.517], [5.324, 0.939, 17.876], [1.887, 1.817, 14.953], [8.046, 9.733, 20.08], [5.505, 6.196, 19.494], [8.408, 7.84, 18.453], [2.593, 0.583, 17.858], [9.703, 2.656, 23.737], [6.89, 6.155, 23.67], [1.643, 2.653, 23.68], [4.131, 4.402, 21.921], [1.854, 9.762, 14.53], [8.985, 9.399, 16.485], [3.161, 7.924, 18.098], [10.452, 4.054, 18.657], [4.972, 8.067, 11.259], [9.984, 0.822, 13.525], [7.336, 7.642, 10.442], [3.742, 2.595, 16.61], [7.677, 1.807, 12.489], [10.67, 2.202, 14.817], [7.691, 4.807, 13.421], [3.46, 6.252, 12.563], [7.89, 0.922, 18.028], [8.478, 0.005, 11.131], [5.046, 8.237, 15.275], [7.411, 0.678, 15.25], [8.044, 5.964, 20.054]]}, "run_times": ["melt and quench of 2 cells with the learned potential PET-MAD, 64 runs (161 atoms): 2,061 to 5,702 s each on 4 vCPUs (AMD EPYC, Intel Xeon).", "r²SCAN relaxation, 128 runs (161 atoms): 118 to 1,322 s each on 16 vCPUs (AMD EPYC, Intel Xeon).", "HSE06 single point, 4 runs (161 atoms): 533 to 965 s each on 16 vCPUs (AMD EPYC, Intel Xeon)."]}